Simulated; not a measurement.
{"material": "amorphous SiO₂/largely crystalline HfO₂ with an oxide layer of 75% Pm and 25% Pb", "family": "dipole layers between amorphous silica and largely crystalline hafnia", "design": {"dopant": "Pm", "codopant": "Pb", "share": 25}, "added_cations_1e14_per_cm2": {"Pb": 1.81, "Pm": 5.44}, "method": "Learned potentials made this structure. NEP89 quenched the two films, and PET-MAD relaxed them, and then, with every mass set to 25 u, melted the middle of the stack at 5000 K, held it at 3200 K for 4.5 ps, cooled it to 1400 K in 9 ps and then to 100 K, and relaxed it. r²SCAN in our DFT code at 500 eV (PAW, Γ point, dipole correction) then relaxed it for up to 12 steps, towards 0.12 eV/Å. Atoms tagged 0 stayed where the potentials put them, and those tagged 2 moved as one body. The undoped stacks' and crystalline oxides' values were calculated beforehand in our DFT code, with the same PAW files. A threshold shift is the vacuum step of a blank, which is the same stack with a layer of HfO₂, less this stack's. The learned potential is poor for open 4f shells, so it melted La in place of Pm, and only the DFT relaxation tells the two apart. There Pm is trivalent, with its 4f electrons held in the core, so their levels are left out of the gap.", "check_against_measurements": "This method missed its check: for six elements, differences between mean shifts were 0.32 V off, where 0.25 was allowed and predicting no change gives 0.44. That supports a large change's direction, and not its size. The other quantities are unchecked. No measured shift was compared for Pb. No measured shift was compared for Pm.", "limits": "There is no silicon channel, gate metal or fixed charge, and the layer was put at the interface by hand. The potentials have no explicit long-range electrostatics. PET-MAD's energies favour large dipoles more than r²SCAN's do, so it probably exaggerates differences between layers. The slab's free faces can set its gap. The melt's height is fixed by an assumed volume for each oxide, which the added thickness mostly repeats.", "note": "This is one small glass. Its step scatters from glass to glass by 0.6 to 1.2 V, depending on the layer, so only the mean of many is a prediction. A state's shares are as our DFT code divides it among the atoms, and another division would give other shares.", "caution": "Some of these results are doubtful; see the notes after them.", "zero_of_the_shifts": "The blank only adds HfO₂ to HfO₂, which should shift nothing, yet its vacuum step lies 0.26 ± 0.05 V from that of the stack with no layer, for an unknown cause. So the zero of these shifts is unsure by about that much, and those from the blank were mostly more negative than the measured ones.", "threshold_shift_of_all_cells_V": {"mean": -0.621, "standard_error": 0.069, "cells": 128, "mean_from_the_stack_with_no_layer": -0.356}, "r2SCAN": {"vacuum_step_hafnia_less_silica_eV": 0.323, "slab_gap_eV": 3.575, "highest_filled_state_shares": {"O": 0.95, "Si": 0.0, "Hf": 0.05, "Pm": 0.0, "Pb": 0.0}, "lowest_empty_state_shares": {"O": 0.58, "Si": 0.2, "Hf": 0.0, "Pm": 0.16, "Pb": 0.05}, "threshold_shift_V": -1.883, "largest_force_left_eV_per_angstrom": 0.118, "dopants": {"Pb": {"effective_coordination_number": 3.29, "oxygen_bond_angstrom": 2.326, "share_of_its_oxygens_on_Si": 0.29, "share_of_its_oxygens_on_Hf": 0.71}, "Pm": {"effective_coordination_number": 5.08, "oxygen_bond_angstrom": 2.335, "share_of_its_oxygens_on_Si": 0.54, "share_of_its_oxygens_on_Hf": 0.42}}, "Si_O_Si_bridges": 42, "oxygens_on_one_Si": 12, "O_O_bonds": 0}, "structure_from_the_learned_potentials": {"cell_angstrom": [10.5, 10.5, 29.0], "elements": "O O Si O O O O Si Si O O Si O O O Si O O Si Si Si O O Si O O O Si O O Si Si O O O O O Si Si O O O Si Si O O Si O O Si O O O O O O O O O Si O Si Si O O O O Si Si O O Si O Hf O Hf O Hf Hf O O Hf Hf O O O O Hf O O O O O O O Hf O Hf O Hf O Hf O O Hf O O Hf O O O Hf O Hf O O O O O Hf O O O Hf O O O O Hf Hf O Hf Hf Hf O O O Hf O O O O O Hf Pm O Pm O O Pm O Pb Pb Pm O O O Pm O O Pm O O", "tags": "0111010001010011100100100000110011000100101011101110101000011010111101111122111211212222112221121111121221112222222211111211121212211212222112221111111111111111111", "positions_angstrom": [[2.293, 9.936, 6.977], [8.338, 2.545, 11.452], [3.859, 2.91, 16.697], [2.794, 5.597, 10.614], [10.026, 10.475, 7.182], [2.201, 6.563, 13.136], [7.614, 9.796, 5.873], [3.198, 8.731, 6.383], [0.568, 2.601, 8.45], [4.132, 0.519, 9.484], [9.346, 1.275, 5.085], [5.823, 0.744, 12.151], [1.461, 1.271, 8.458], [9.196, 4.045, 5.217], [4.268, 1.241, 12.038], [7.003, 5.712, 9.368], [9.698, 7.076, 12.052], [6.15, 9.936, 8.029], [1.002, 10.329, 7.877], [8.815, 3.483, 10.242], [3.392, 6.002, 7.259], [3.493, 7.612, 7.535], [9.657, 4.687, 10.918], [0.441, 7.893, 5.582], [5.853, 1.203, 6.067], [0.282, 7.858, 7.224], [1.754, 5.787, 7.325], [6.083, 5.442, 6.524], [8.221, 6.707, 9.86], [5.883, 5.733, 10.515], [0.398, 6.431, 8.034], [9.341, 2.633, 6.006], [7.644, 4.202, 9.352], [3.415, 2.973, 10.362], [2.081, 8.043, 5.31], [0.166, 2.857, 6.908], [4.703, 9.292, 5.901], [2.906, 4.337, 9.568], [6.062, 10.117, 6.412], [10.09, 9.16, 5.001], [10.45, 6.554, 15.113], [6.029, 2.026, 8.528], [5.666, 6.365, 12.003], [9.2, 10.286, 5.777], [0.828, 9.486, 9.261], [1.442, 3.833, 9.055], [1.25, 9.627, 10.816], [9.614, 5.577, 7.439], [8.756, 1.362, 13.81], [3.371, 1.359, 10.645], [9.73, 2.508, 9.343], [6.267, 6.156, 7.967], [6.945, 7.156, 12.549], [4.55, 5.86, 6.058], [0.747, 4.598, 18.045], [10.116, 6.56, 5.071], [7.469, 5.895, 5.751], [5.995, 3.833, 6.528], [8.076, 2.392, 6.986], [5.715, 0.563, 9.139], [6.43, 0.418, 10.625], [9.087, 5.544, 5.862], [7.992, 2.571, 13.051], [3.85, 4.76, 8.229], [2.146, 8.311, 11.194], [4.388, 7.353, 11.846], [6.205, 9.992, 13.028], [2.824, 6.889, 11.702], [6.465, 2.39, 7.01], [0.045, 9.699, 11.868], [0.315, 6.611, 9.613], [9.611, 6.288, 10.683], [6.244, 4.44, 20.232], [8.004, 1.158, 19.943], [4.641, 0.428, 21.989], [8.133, 1.69, 23.568], [2.665, 9.749, 20.361], [10.215, 2.908, 18.339], [2.036, 0.071, 16.687], [6.379, 2.841, 23.997], [9.531, 2.337, 16.565], [6.426, 6.883, 17.539], [9.879, 4.276, 22.466], [2.464, 8.748, 15.833], [4.64, 5.678, 21.984], [9.886, 0.399, 23.942], [1.13, 0.433, 21.985], [4.635, 6.937, 23.566], [5.016, 5.438, 18.058], [7.069, 7.01, 19.632], [9.889, 8.091, 23.995], [8.136, 8.406, 22.182], [4.638, 8.405, 22.177], [6.789, 9.739, 20.108], [7.562, 5.161, 17.765], [4.634, 1.69, 23.568], [4.079, 3.034, 18.265], [6.158, 3.534, 18.187], [8.058, 8.173, 17.439], [8.441, 8.515, 19.362], [6.187, 1.594, 18.97], [1.131, 1.69, 23.567], [1.803, 6.925, 18.215], [1.13, 3.157, 22.176], [1.132, 6.941, 23.562], [4.981, 8.205, 18.235], [8.104, 3.985, 13.758], [2.971, 8.503, 18.811], [6.39, 0.4, 23.94], [4.633, 3.152, 22.174], [2.882, 5.648, 23.928], [9.886, 9.528, 22.469], [8.129, 5.683, 21.985], [2.882, 4.271, 22.463], [8.13, 3.156, 22.178], [1.125, 5.681, 21.982], [3.18, 4.11, 15.78], [2.732, 4.505, 20.298], [3.172, 7.084, 20.224], [1.053, 5.778, 19.753], [1.238, 1.536, 18.164], [2.883, 8.088, 23.994], [5.278, 5.164, 13.006], [5.655, 10.238, 18.278], [9.696, 6.831, 19.603], [6.384, 5.648, 23.941], [10.009, 4.416, 20.318], [6.383, 8.09, 23.999], [4.349, 5.541, 19.948], [6.389, 9.523, 22.471], [8.141, 0.432, 21.987], [0.956, 0.274, 19.807], [8.216, 5.302, 19.772], [6.382, 4.275, 22.468], [3.718, 10.367, 17.985], [9.881, 2.842, 23.995], [2.883, 0.399, 23.936], [8.135, 6.938, 23.569], [2.882, 2.84, 23.993], [3.221, 1.604, 15.931], [8.148, 3.105, 18.998], [1.135, 8.408, 22.171], [9.88, 5.649, 23.938], [2.886, 9.524, 22.468], [4.588, 3.421, 13.955], [8.853, 8.729, 14.203], [0.765, 8.4, 13.937], [9.98, 1.708, 20.034], [8.434, 0.049, 18.372], [8.267, 6.265, 14.434], [1.191, 9.484, 18.231], [0.154, 2.307, 14.695], [5.02, 8.825, 14.894], [8.563, 10.34, 16.014], [6.209, 10.172, 16.387], [2.035, 0.568, 11.035], [5.49, 3.06, 16.198], [8.266, 9.089, 12.064], [6.257, 7.008, 15.561], [0.494, 0.149, 15.343], [1.784, 5.956, 16.223], [9.889, 9.582, 20.377], [6.392, 2.091, 12.916]]}, "structure_after_r2SCAN": {"cell_angstrom": [10.5, 10.5, 29.0], "elements": "O O Si O O O O Si Si O O Si O O O Si O O Si Si Si O O Si O O O Si O O Si Si O O O O O Si Si O O O Si Si O O Si O O Si O O O O O O O O O Si O Si Si O O O O Si Si O O Si O Hf O Hf O Hf Hf O O Hf Hf O O O O Hf O O O O O O O Hf O Hf O Hf O Hf O O Hf O O Hf O O O Hf O Hf O O O O O Hf O O O Hf O O O O Hf Hf O Hf Hf Hf O O O Hf O O O O O Hf Pm O Pm O O Pm O Pb Pb Pm O O O Pm O O Pm O O", "tags": "0111010001010011100100100000110011000100101011101110101000011010111101111122111211212222112221121111121221112222222211111211121212211212222112221111111111111111111", "positions_angstrom": [[2.293, 9.936, 6.977], [8.204, 2.519, 11.345], [3.685, 2.493, 16.343], [2.759, 5.565, 10.557], [10.026, 10.475, 7.182], [2.142, 6.354, 13.081], [7.614, 9.796, 5.873], [3.198, 8.731, 6.383], [0.568, 2.601, 8.45], [4.104, 0.503, 9.429], [9.346, 1.275, 5.085], [5.79, 0.62, 12.111], [1.461, 1.271, 8.458], [9.196, 4.045, 5.217], [4.231, 1.148, 11.989], [6.993, 5.668, 9.343], [9.651, 7.004, 12.009], [6.15, 9.936, 8.029], [1.002, 10.329, 7.877], [8.772, 3.44, 10.181], [3.392, 6.002, 7.259], [3.493, 7.612, 7.535], [9.631, 4.634, 10.848], [0.441, 7.893, 5.582], [5.853, 1.203, 6.067], [0.282, 7.858, 7.224], [1.754, 5.787, 7.325], [6.083, 5.442, 6.524], [8.196, 6.674, 9.828], [5.817, 5.631, 10.417], [0.398, 6.431, 8.034], [9.341, 2.633, 6.006], [7.649, 4.174, 9.245], [3.369, 2.919, 10.356], [2.081, 8.043, 5.31], [0.166, 2.857, 6.908], [4.703, 9.292, 5.901], [2.902, 4.302, 9.553], [6.062, 10.117, 6.412], [10.09, 9.16, 5.001], [10.304, 6.276, 14.819], [6.029, 2.026, 8.528], [5.608, 6.196, 11.931], [9.2, 10.286, 5.777], [0.882, 9.433, 9.223], [1.438, 3.833, 9.023], [1.19, 9.554, 10.809], [9.614, 5.577, 7.439], [8.641, 1.107, 13.546], [3.317, 1.292, 10.608], [9.729, 2.465, 9.324], [6.267, 6.156, 7.967], [6.914, 6.978, 12.42], [4.55, 5.86, 6.058], [0.672, 4.009, 17.518], [10.116, 6.56, 5.071], [7.469, 5.895, 5.751], [5.995, 3.833, 6.528], [8.076, 2.392, 6.986], [5.696, 0.56, 9.126], [6.41, 0.362, 10.584], [9.087, 5.544, 5.862], [7.931, 2.437, 12.956], [3.85, 4.76, 8.229], [2.08, 8.245, 11.263], [4.349, 7.232, 11.826], [6.157, 9.822, 12.909], [2.781, 6.794, 11.695], [6.465, 2.39, 7.01], [-0.087, 9.601, 11.754], [0.303, 6.599, 9.605], [9.58, 6.233, 10.639], [6.087, 3.762, 19.723], [7.858, 0.549, 19.502], [4.443, -0.304, 21.489], [7.935, 0.957, 23.068], [2.463, 8.968, 19.882], [10.127, 2.352, 18.013], [1.901, -0.401, 16.347], [6.181, 2.108, 23.497], [9.403, 1.768, 16.228], [6.236, 6.321, 17.138], [9.681, 3.543, 21.966], [2.329, 8.241, 15.507], [4.442, 4.945, 21.483], [9.688, -0.333, 23.442], [0.931, -0.299, 21.484], [4.437, 6.205, 23.065], [4.888, 4.877, 17.578], [6.946, 6.43, 19.154], [9.69, 7.358, 23.495], [7.938, 7.673, 21.682], [4.439, 7.672, 21.676], [6.645, 9.118, 19.575], [7.431, 4.586, 17.296], [4.435, 0.958, 23.068], [3.96, 2.631, 17.919], [6.13, 2.956, 17.697], [7.941, 7.562, 16.913], [8.336, 7.896, 18.824], [6.068, 1.024, 18.487], [0.932, 0.958, 23.067], [1.452, 6.435, 17.706], [0.932, 2.425, 21.675], [0.934, 6.208, 23.062], [4.798, 7.663, 17.707], [8.144, 3.808, 13.702], [2.786, 7.848, 18.284], [6.191, -0.333, 23.44], [4.434, 2.419, 21.673], [2.684, 4.916, 23.427], [9.687, 8.795, 21.968], [7.93, 4.951, 21.484], [2.683, 3.538, 21.963], [7.932, 2.424, 21.677], [0.926, 4.948, 21.482], [3.034, 3.709, 15.422], [2.428, 3.711, 19.836], [2.989, 6.218, 19.532], [0.929, 5.168, 19.245], [1.134, 0.994, 17.826], [2.685, 7.355, 23.493], [5.208, 4.942, 12.835], [5.466, 9.683, 17.875], [9.54, 6.193, 19.146], [6.185, 4.916, 23.441], [9.869, 3.765, 19.786], [6.185, 7.357, 23.498], [4.119, 4.592, 19.403], [6.19, 8.791, 21.971], [7.943, -0.3, 21.486], [0.783, -0.368, 19.378], [8.072, 4.716, 19.312], [6.183, 3.542, 21.967], [3.534, 9.829, 17.609], [9.682, 2.109, 23.495], [2.685, -0.334, 23.435], [7.936, 6.205, 23.069], [2.684, 2.107, 23.493], [3.008, 1.2, 15.625], [8.035, 2.504, 18.53], [0.937, 7.675, 21.671], [9.681, 4.917, 23.437], [2.688, 8.791, 21.968], [4.441, 3.181, 13.679], [8.728, 8.485, 14.059], [0.591, 8.114, 13.758], [9.814, 1.073, 19.65], [8.4, -0.537, 17.949], [8.155, 6.095, 14.272], [1.008, 8.943, 17.762], [0.124, 1.876, 14.425], [4.84, 8.402, 14.598], [8.397, 10.06, 15.692], [6.111, 9.752, 16.027], [1.99, 0.496, 11.017], [5.297, 2.571, 15.776], [8.176, 8.927, 12.029], [6.048, 6.544, 15.175], [0.386, -0.29, 14.97], [1.584, 5.507, 15.762], [9.745, 8.907, 19.905], [6.324, 1.977, 12.866]]}, "notes_on_the_results": {"known_limit": "Where our DFT code holds a lanthanide's 4f shell in the core, it uses pslibrary's PAW files with an added f projector. That projector was set by agreement with VASP, so a repeat in VASP isn't wholly independent. "}, "run_times": ["melt and quench of 2 cells with the learned potential PET-MAD, 64 runs (163 atoms): 2,333 to 4,987 s each on 4 vCPUs (AMD EPYC, Intel Xeon).", "r²SCAN relaxation in our DFT code, 128 runs (163 atoms): 156 to 1,598 s each on 16 vCPUs (AMD EPYC, Intel Xeon).", "HSE06 single point in our DFT code, 4 runs (163 atoms): 1,265 to 1,348 s each on 16 vCPUs (AMD EPYC, Intel Xeon)."]}